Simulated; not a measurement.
{"formula": "Ta2V3W6", "space_group": "C2/m", "property": "plasma frequency and Fermi velocity", "method": {"name": "r²SCAN", "program": "The DFT code and BoltzTraP2 26.3.1", "known_error": "In our tests on 28 metals, its plasma frequencies missed the measured ones by 13% in the median and were mostly too high, most of all in the magnets Fe and FeSn, at 1.7 and 2.6 times the measured."}, "notes": ["BoltzTraP2 interpolated the bands from 7046 irreducible k-points. The sums over the Fermi surface are at 300 K, without spin–orbit coupling. The plasma frequency is Drude's, unscreened. All electrons are taken to have one mean free path λ, which isn't calculated. Correlations that make electrons heavier are left out.", "These are the figures of the magnetic order that is given, and can change much with that order.", "The remaining notes are on the crystal's structure and ground state.", "r²SCAN can give a metal moments that are too large, or that the real one lacks, and can choose the wrong order."], "caution": "The crystal's structure or ground state is in some doubt; see the notes after the results.", "values": {"plasma_frequency_eV": 5.54, "rms_fermi_velocity_1e5_m_per_s": 5.41, "resistivity_times_mean_free_path_1e-16_ohm_m2": 9.7, "lowest_plasma_frequency_eV": 5.15, "highest_plasma_frequency_eV": 6.05, "resistivity_times_mean_free_path_along_best_axis_1e-16_ohm_m2": 8.37, "resistivity_times_mean_free_path_along_worst_axis_1e-16_ohm_m2": 11.1, "spin_polarisation_of_current_percent": 9}, "structure": {"cell": {"a": 28.269, "b": 4.42, "c": 2.746, "beta": 93.67}, "sites": [["Ta", "4i", 0.4536, 0, 0.6372], ["V", "2a", 0, 0, 0], ["V", "4i", 0.1836, 0, 0.4549], ["W", "4i", 0.0941, 0, 0.7325], ["W", "4i", 0.272, 0, 0.1846], ["W", "4i", 0.3606, 0, 0.9115]], "relaxed_in": "r²SCAN", "starting_structure": "a calculated one from the Alexandria database"}, "ground_state": {"method": "r²SCAN", "program": "dft", "energy_above_hull_meV_per_atom": 69, "magnetic_order": "ferromagnetic", "kind_of_order_is_decided_in_this_method": false}, "notes_on_the_results": {"notes": ["The plasma frequency is 6.05 eV at 2° from c, 5.39 along b and 5.15 at 2° from the normal to the bc plane, with a root mean square of 5.54.", "The resistivity times λ is 8.37 × 10⁻¹⁶ Ω m² at 3° from c, 10.0 along b and 11.1 at 3° from the normal to the bc plane, with a harmonic mean of 9.70.", "The mean plasma frequency is 4.09 eV for the majority spin and 3.74 eV for the minority spin, which add in squares. In these sums the two spins have 0.28 and 0.34 states per eV and atom, with root-mean-square velocities of 5.96 and 4.92 × 10⁵ m/s. With one relaxation time, the current's spin polarisation is 9%, in favour of the majority spin.", "The remaining notes are on the crystal's structure and ground state.", "The magnetic order is undecided, since the lowest states are too close to rank with confidence."]}, "run_times": {"this_property": ["r²SCAN single point with band energies, 25 runs (11 atoms, 540 k-points, spin-polarised): from 27 s (bands at 128 k-points) to 73 s (bands at 587 k-points) on 16 vCPUs, summing to 22 min.", "BoltzTraP2, band interpolation and Boltzmann transport, 4 runs (11 atoms): from 10 s (17 bands, 128 irreducible k-points) to 58 s (18 bands, 2,621 irreducible k-points) on 4 vCPUs (Intel Xeon), summing to 1.7 min.", "BoltzTraP2, band interpolation and Boltzmann transport (11 atoms, 18 bands, 7,046 irreducible k-points): 2.2 min on 32 vCPUs (AMD EPYC).", "Together these used 7.1 vCPU-hours."]}}